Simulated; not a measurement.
{"material": "amorphous Si₈₇B₁₃ oxynitride with 28% N", "family": "silicate glasses and oxynitrides", "design": {"base": "Si", "second": "B", "second_percent": 13, "third": null, "third_percent": 0, "fourth": null, "fourth_percent": 0, "nitrogen": 28}, "nominal_atomic_percent": {"B": 4.82, "N": 17.62, "O": 45.31, "Si": 32.25}, "method": "One cell of this glass, which learned potentials quenched from the melt and DFT then relaxed. One cell's values scatter about the glass's. Springs kept the hot anions from pairing. So fast a quench leaves more disorder than a real glass has, and the composition may really crystallise or unmix. VASP then calculated the cells in r²SCAN+rVV10 at one k-point, without spin. A cell counts as relaxed if no force is over 0.15 eV/Å. A learned potential proposes how the ions follow a strain or a field, and directions in which it slides are pinned. That can leave one cell's modulus a fifth too high. The moduli are Voigt's averages, an upper bound. Neighbours are counted within 1.32 times the cation's usual distance to its three nearest anions, and their means are over the cations. The mean bond length averages each kind of bond's median. The formation energy is from the elements' crystals and molecules, whose runs had their own cutoff and k-meshes, with no correction. The electrons' responses are plain r²SCAN's. The spectrum is of independent electrons on a finer mesh, with the empty bands raised by HSE06's shift. Tauc's line is fitted where α is 30,000 to 200,000 per cm, and no gap is given where it ends well below the cells' lowest transitions. The index is at 633 nm, from ε∞ in a finite field, with that spectrum's dispersion.", "check_against_measurements": {"summary": "Against measurements on dense films and bulk glasses of oxides and oxynitrides, this method's mean error, and its root-mean-square error in a change, were: density 1% low and 5% (45 cases); Young's modulus 18% low and 21% (29 cases); index 1% high and 3% (34 cases); dielectric constant κ 3% low and 37% (76 cases); Tauc gap 13% low and 23% (31 cases, and 1 with no value). Over amorphous materials of all sorts, they were 1% high and 2% for 50 bond lengths, and 1% high and 13% for 53 coordination numbers. No formation energy or thermal conductivity was compared.", "properties": {"density": {"bar": "met", "least_change_taken_as_resolved": "12%"}, "Young's modulus": {"bar": "missed, with an error in a change of 21% (23% among films), against a bar of 11% and 64% for predicting no change", "least_change_taken_as_resolved": "26%"}, "refractive index": {"bar": "missed, with an error in a change of 4.1% among films, against a bar of 3.5% and 19% for predicting no change", "least_change_taken_as_resolved": "7%"}, "dielectric constant κ": {"bar": "missed, with an error in a change of 37% (45% among films), against a bar of 15% and 90% for predicting no change", "least_change_taken_as_resolved": "57%"}, "Tauc gap": {"bar": "missed, with an error in a change of 23%, against a bar of 9% and 39% for predicting no change", "least_change_taken_as_resolved": "26%"}, "mean bond length": {"bar": "missed, with an error in a change of 2.7% among films, against a bar of 2% and 22% for predicting no change", "least_change_taken_as_resolved": "4%"}, "mean coordination number": {"bar": "missed, with an error in a change of 13% (15% among films), against a bar of 10% and 69% for predicting no change", "least_change_taken_as_resolved": "17%"}}}, "caution": "Some of these results are doubtful; see the notes after them.", "atoms_in_the_cell": {"B": 4, "N": 18, "O": 45, "Si": 33}, "density_g_per_cm3": 2.297, "youngs_modulus_gpa": 97.9, "mean_coordination": 3.811, "mean_bond_length_angstrom": 1.641, "formation_energy_ev_per_atom": -2.293, "static_dielectric_constant": 4.34, "refractive_index": 1.58, "tauc_gap_ev": 5.062, "bulk_modulus_gpa": 54.675, "shear_modulus_gpa": 40.738, "electronic_dielectric_constant": 2.457, "hse06_gap_between_levels_at_gamma_ev": 5.28, "failures": [], "structure_from_the_learned_potential": {"cubic_cell_side_angstrom": 11.214, "positions_angstrom": {"B": [[5.345, 8.361, 0.283], [5.167, 6.009, 4.451], [7.58, 8.63, 10.667], [4.939, 5.904, 0.671]], "N": [[2.654, 7.944, 2.328], [8.656, 9.226, 11.025], [7.34, 2.076, 7.553], [4.163, 6.95, 4.032], [4.454, 9.475, 0.423], [4.616, 3.205, 6.893], [5.631, 5.281, 10.811], [5.973, 5.343, 3.388], [3.932, 5.33, 1.582], [3.824, 3.867, 3.958], [6.108, 2.453, 5.07], [6.368, 8.047, 10.435], [1.597, 5.901, 4.258], [10.307, 2.007, 4.167], [4.882, 0.5, 6.945], [10.961, 7.488, 0.017], [10.204, 2.319, 6.612], [5.165, 7.262, 1.146]], "O": [[5.765, 3.424, 1.633], [10.428, 7.329, 4.796], [10.02, 4.886, 10.953], [5.262, 5.383, 5.661], [5.45, 1.054, 2.8], [0.331, 6.13, 6.793], [8.753, 0.18, 5.833], [1.495, 3.611, 2.538], [3.793, 10.256, 2.982], [3.594, 1.14, 4.668], [7.951, 1.425, 3.133], [8.922, 4.393, 7.697], [8.303, 3.915, 3.763], [2.295, 4.582, 7.421], [1.613, 8.536, 4.855], [11.209, 10.889, 5.645], [9.548, 6.589, 9.024], [7.678, 3.524, 10.994], [8.128, 6.61, 3.938], [5.136, 2.513, 10.587], [2.997, 1.426, 2.227], [4.535, 6.917, 9.0], [10.437, 4.718, 4.986], [8.151, 5.347, 1.612], [6.94, 9.921, 7.073], [3.086, 2.912, 9.13], [7.041, 6.045, 8.575], [3.101, 9.234, 9.364], [0.569, 1.221, 1.503], [1.988, 10.249, 1.006], [2.446, 2.758, 0.235], [6.593, 10.965, 4.654], [9.513, 3.072, 1.645], [2.479, 10.558, 5.972], [2.399, 1.794, 6.951], [0.791, 5.757, 9.357], [8.527, 6.754, 6.563], [2.383, 7.255, 7.74], [8.323, 8.928, 5.065], [10.659, 9.983, 1.373], [1.344, 3.348, 5.104], [1.083, 10.647, 3.418], [5.425, 10.419, 9.238], [3.432, 0.535, 10.347], [4.524, 8.932, 7.253]], "Si": [[3.069, 3.166, 7.575], [10.143, 8.815, 0.367], [3.213, 9.446, 1.687], [4.08, 10.29, 10.151], [7.658, 5.287, 3.169], [4.832, 4.32, 2.608], [8.884, 4.223, 0.664], [1.483, 5.909, 7.904], [5.864, 1.97, 6.78], [3.961, 0.635, 3.195], [3.331, 0.696, 6.195], [0.734, 10.848, 1.839], [5.446, 10.243, 7.617], [3.553, 2.148, 10.43], [5.962, 6.52, 9.644], [6.565, 1.237, 3.945], [8.839, 7.408, 5.124], [3.625, 8.085, 8.323], [7.64, 10.254, 5.657], [2.114, 4.215, 3.934], [10.133, 0.891, 5.529], [4.966, 3.765, 5.324], [10.658, 6.228, 10.197], [1.8, 2.297, 1.627], [10.939, 3.208, 5.253], [0.137, 6.062, 5.198], [9.054, 2.6, 3.133], [6.075, 3.648, 0.028], [4.001, 6.911, 2.309], [8.535, 5.956, 7.961], [2.444, 7.418, 4.019], [1.287, 10.148, 4.953], [8.716, 2.859, 7.298]]}}, "structure_relaxed_by_dft": {"cubic_cell_side_angstrom": 11.197, "positions_angstrom": {"B": [[5.347, 8.346, 0.287], [5.168, 6.012, 4.451], [7.582, 8.635, 10.604], [4.92, 5.876, 0.651]], "N": [[2.644, 7.933, 2.327], [8.671, 9.25, 10.908], [7.327, 2.073, 7.586], [4.167, 6.949, 4.017], [4.459, 9.466, 0.435], [4.615, 3.208, 6.888], [5.621, 5.256, 10.774], [5.962, 5.315, 3.392], [3.918, 5.307, 1.572], [3.822, 3.865, 3.963], [6.118, 2.446, 5.081], [6.374, 8.028, 10.425], [1.606, 5.892, 4.263], [10.296, 2.0, 4.157], [4.874, 0.502, 6.954], [10.945, 7.473, 0.035], [10.178, 2.314, 6.602], [5.145, 7.236, 1.125]], "O": [[5.778, 3.426, 1.625], [10.418, 7.33, 4.768], [10.014, 4.868, 10.925], [5.269, 5.388, 5.665], [5.428, 1.075, 2.796], [0.32, 6.129, 6.778], [8.723, 0.187, 5.805], [1.479, 3.613, 2.547], [3.783, 10.239, 2.991], [3.584, 1.136, 4.682], [7.942, 1.405, 3.119], [8.908, 4.398, 7.668], [8.294, 3.893, 3.749], [2.298, 4.593, 7.4], [1.617, 8.519, 4.868], [11.174, 10.861, 5.648], [9.538, 6.585, 9.016], [7.677, 3.507, 10.957], [8.113, 6.59, 3.93], [5.133, 2.486, 10.576], [2.965, 1.421, 2.253], [4.528, 6.918, 8.996], [10.415, 4.714, 4.971], [8.143, 5.328, 1.602], [6.936, 9.902, 7.061], [3.084, 2.929, 9.128], [7.032, 6.045, 8.543], [3.094, 9.222, 9.358], [0.552, 1.222, 1.505], [1.981, 10.243, 1.011], [2.448, 2.749, 0.252], [6.558, 10.94, 4.639], [9.508, 3.052, 1.628], [2.46, 10.545, 5.992], [2.394, 1.802, 6.96], [0.794, 5.752, 9.339], [8.53, 6.771, 6.551], [2.376, 7.256, 7.715], [8.304, 8.92, 5.025], [10.632, 9.962, 1.375], [1.338, 3.34, 5.111], [1.069, 10.623, 3.424], [5.428, 10.389, 9.234], [3.417, 0.533, 10.324], [4.515, 8.922, 7.237]], "Si": [[3.07, 3.177, 7.571], [10.122, 8.809, 0.348], [3.206, 9.432, 1.69], [4.08, 10.273, 10.149], [7.643, 5.264, 3.16], [4.819, 4.304, 2.6], [8.878, 4.205, 0.653], [1.476, 5.909, 7.883], [5.867, 1.969, 6.791], [3.947, 0.637, 3.207], [3.324, 0.696, 6.21], [0.72, 10.832, 1.845], [5.444, 10.227, 7.609], [3.544, 2.145, 10.417], [5.958, 6.505, 9.627], [6.554, 1.235, 3.938], [8.83, 7.404, 5.1], [3.616, 8.078, 8.31], [7.617, 10.236, 5.633], [2.114, 4.207, 3.944], [10.109, 0.89, 5.518], [4.98, 3.768, 5.323], [10.648, 6.217, 10.187], [1.781, 2.298, 1.639], [10.915, 3.204, 5.249], [0.137, 6.057, 5.18], [9.05, 2.579, 3.119], [6.074, 3.634, 0.015], [3.986, 6.89, 2.291], [8.532, 5.961, 7.94], [2.446, 7.411, 4.016], [1.276, 10.128, 4.965], [8.705, 2.851, 7.308]]}}, "notes_on_the_results": {"known_limit": "Over the 6 cells of amorphous Si₈₇B₁₃ oxynitride with 28% N, 3 of the 28 B atoms have only two neighbours. The learned potential's fast quench often leaves such atoms, so boron's coordination here, and the properties that depend on it, needn't be a real glass's."}, "run_times": ["melt and quench on the learned potential PET-MAD-S 1.6 (with VASP's single points, to correct its pressure), 6 runs (97 to 100 atoms): 3,587 to 6,885 s each on 4 vCPUs (AMD EPYC).", "r²SCAN+rVV10 relaxation in VASP, 6 runs (97 to 100 atoms): 140 to 792 s each on 16 vCPUs (AMD EPYC, Intel Xeon).", "r²SCAN response to a field in VASP, 4 runs (97 to 100 atoms): 593 to 1,117 s each on 16 vCPUs (AMD EPYC, Intel Xeon).", "r²SCAN response to a field in VASP (again, by damped steps, as the Born charges had missed their sum rule), 2 runs (97 atoms): 839 to 983 s each on 16 vCPUs (AMD EPYC, Intel Xeon).", "r²SCAN+rVV10 force constants in VASP, 4 runs (97 to 100 atoms): 400 to 766 s each on 16 vCPUs (AMD EPYC).", "r²SCAN+rVV10 elastic constants in VASP, 6 runs (97 to 100 atoms): 524 to 1,467 s each on 16 vCPUs (AMD EPYC, Intel Xeon).", "HSE06 levels in VASP, 4 runs (97 to 100 atoms): 55 to 222 s each on 16 vCPUs (AMD EPYC, Intel Xeon).", "r²SCAN optical spectrum in VASP, 4 runs (97 to 100 atoms): 308 to 654 s each on 16 vCPUs (AMD EPYC, Intel Xeon)."]}